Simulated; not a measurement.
{"formula": "CoV3O8", "space_group": "P1", "property": "Bader charges", "method": {"name": "r²SCAN+U (U = 2.3 eV on Co and 1 eV on V), with Bader's analysis of the density", "program": "our DFT code", "known_error": "In our tests on over 100 crystals, our DFT code's and VASP's mean charges of an element differed by 0.01 e in the median, and by about 0.3 e at most, in perchlorates, where our DFT code's match a calculation with all the electrons."}, "notes": ["Sites are numbered by element in the order of the structure's list, and are given only where an element's atoms differ by 0.05 e or more.", "A Bader charge is not an oxidation state: in a salt it's usually smaller, and in an alloy it also counts how the atoms share the space.", "Our own script averages the atoms' charges, and gives any maximum of the density on a bond between two like atoms of a non-metal or metalloid to those atoms.", "The remaining notes are on the crystal's structure and ground state.", "In our tests on oxides, the gap in r²SCAN with a U missed measured ones by 0.5 eV on average, and was about as often too wide as too narrow.", "r²SCAN+U can choose the wrong magnetic order, or give one to a crystal that really has none."], "structure": {"cell": {"a": 5.721, "b": 5.799, "c": 7.907, "alpha": 89.77, "beta": 89.67, "gamma": 89.74}, "sites": [["Co", "1a", 0, 0, 0], ["V", "1a", 0.0654, 0.5022, 0.7488], ["V", "1a", 0.4976, -0.0134, 0.2528], ["V", "1a", 0.5682, 0.4857, 0.5003], ["O", "1a", 0.0223, 0.2957, 0.8906], ["O", "1a", 0.0504, 0.7608, 0.8366], ["O", "1a", 0.2278, 0.9835, 0.1771], ["O", "1a", 0.3449, 0.4632, 0.6534], ["O", "1a", 0.5346, 0.7514, 0.3948], ["O", "1a", 0.5432, 0.2445, 0.3671], ["O", "1a", 0.693, 0.9699, 0.0982], ["O", "1a", 0.8511, 0.4822, 0.5884]], "relaxed_in": "r²SCAN+U (U = 2.3 eV on Co and 1 eV on V)", "starting_structure": "a calculated one from the Alexandria database"}, "values": {"mean_charges_e": {"Co": 1.5, "V": 2.28, "O": -1.04}, "charges_of_unlike_sites_e": {"V1": 2.31, "V2": 2.3, "V3": 2.22, "O1": -1.01, "O2": -1.01, "O3": -1.01, "O4": -1.07, "O5": -1.08, "O6": -1.08, "O7": -1.01, "O8": -1.07}, "mean_basin_volumes_Å3": {"Co": 11.9, "V": 8.1, "O": 19.1}}, "ground_state": {"method": "r²SCAN+U", "program": "our DFT code", "energy_above_hull_meV_per_atom": 78, "magnetic_order": "antiferromagnetic"}, "notes_on_the_results": {"notes": ["The basins leave out 28% of the cell, where the density is under 0.001 electrons per bohr³.", "The remaining notes are on the crystal's structure and ground state.", "The crystal lies 78 meV per atom above another structure of this formula, one from the Materials Project in space group Iba2."]}, "run_times": {"this_property": ["Our DFT code, r²SCAN+U single point with Bader charges (24 atoms, 90 k-points, spin-polarised): 1.7 min on 16 vCPUs (AMD EPYC)."]}}